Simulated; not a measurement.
{"formula": "BaZn2F7", "space_group": "P2_1/c", "property": "orbital make-up of the electronic states", "method": {"name": "r²SCAN, with Löwdin's projections of the states", "program": "our DFT code", "known_error": "In our tests on 61 crystals, our DFT code and VASP agreed within 0.05 eV on a centre and 1 point on a share nine times in ten, but another choice of orbitals often changes a share by 10 to 60% of itself, and typically moves a centre by 0.1 eV, or by 0.3 for an early metal's d and 0.7 for a metal's p."}, "notes": ["Our DFT code projects the states on free atoms' orbitals, made orthogonal by Löwdin's method, and our own script averages over energy, so counts and shares are approximate.", "A shell's centre is the mean energy of the middle 80% of its filled states, over all its element's atoms, and its marks are the means around their 10% and 90% points. Its count includes its share of the bonds, so a formally empty shell has one too.", "What a shell has below the lowest energy that is counted, as in the 2s bands of N, O and F, is left out, so its count can be short.", "In our tests against measurement (in arXiv:1505.05245 and arXiv:2007.11150), r²SCAN put the d states of Zn and Cd 1.6 to 3.2 eV too high.", "Energies are from the Fermi level, and states are counted down to −12 eV, or −17 for Ba 5p and Zn 3d. A shell may have gaps between its marks, so its centre is a mean and needn't be a level. Weight in a distant band can pull a mark far out, and the centre too.", "Densities of states are of both spins, and are converged to about 5%, except beside narrow peaks and in dips. Those at the Fermi level are averaged over about 0.1 eV, so beside a steep edge they take in its tail.", "The rest of the states lies in shells that aren't named, such as most elements' outer s, or in no orbital, as between the atoms. Most metals' empty p shells aren't projected on, so their neighbours' counts and shares take in part of that weight.", "The empty d shell of Ba is projected on for the shares, and not for the counts.", "The d shell of Ba is wide enough to take in part of the neighbours' states, so its weight at the Fermi level can be too high.", "These states are calculated without spin–orbit coupling, which would split Ba 5p.", "The remaining notes are on the crystal's structure and ground state.", "Without a U, r²SCAN can turn an insulating oxide or halide with moments into a metal.", "r²SCAN can give a metal moments that are too large, or that the real one lacks, and can choose the wrong order."], "structure": {"cell": {"a": 5.371, "b": 10.964, "c": 8.955, "beta": 95.44}, "sites": [["Ba", "4e", 0.2256, 0.1669, 0.0402], ["Zn", "4e", 0.176, 0.5681, 0.1188], ["Zn", "4e", 0.3079, 0.6192, 0.7398], ["F", "4e", 0.0101, 0.5168, 0.7253], ["F", "4e", 0.0942, 0.7268, 0.2073], ["F", "4e", 0.1497, 0.0891, 0.504], ["F", "4e", 0.2829, 0.5885, 0.5261], ["F", "4e", 0.3274, 0.6509, 0.9511], ["F", "4e", 0.3973, 0.2103, 0.7777], ["F", "4e", 0.4855, 0.5367, 0.2351]], "relaxed_in": "r²SCAN", "starting_structure": "a guess, made by putting other elements into another crystal's structure, and relaxing or resizing it with learned potentials"}, "values": {"filled_shells": {"Ba 5p": {"electrons_per_atom": 6.0, "centre_eV": -9.1, "lower_mark_eV": -9.2, "upper_mark_eV": -8.0}, "Zn 3d": {"electrons_per_atom": 9.8, "centre_eV": -3.98, "lower_mark_eV": -5.3, "upper_mark_eV": -1.3}, "F 2p": {"electrons_per_atom": 5.7, "centre_eV": -2.27, "lower_mark_eV": -4.8, "upper_mark_eV": -0.9}}, "states_at_the_fermi_level_per_eV_per_atom": 0.43, "mean_states_per_eV_per_atom_in_ranges_from_the_fermi_level": {"−1.5 to 0 eV": 1.0, "−0.3 to 0 eV": 0.26, "0 to 0.3 eV": 0.33, "0 to 1.5 eV": 0.066}, "shares_at_the_fermi_level_percent": {"F 2p": 68, "Zn 3d": 31, "the rest": 1}, "states_at_the_fermi_level_per_eV_per_atom_of_its_element": {"Ba 5d": 0.018, "Zn 3d": 0.66, "F 2p": 0.42}}, "ground_state": {"method": "r²SCAN", "program": "our DFT code", "energy_above_hull_meV_per_atom": 0, "magnetic_order": "ferromagnetic"}, "notes_on_the_results": {"notes": ["Within 1.5 eV of the Fermi level the density of states, per eV and atom and averaged over about 0.1 eV, is highest (1.99) at the lower end of that range. Within 1.5 eV of the Fermi level it is lowest (0.000) at the upper end of that range.", "The remaining notes are on the crystal's structure and ground state.", "The ground state's Fermi level lies about 0.3 eV below a gap of about 6.0 eV, with 4 holes between them for every 40 atoms."]}, "run_times": {"this_property": ["Our DFT code, r²SCAN single point with density of states, 2 runs (40 atoms, 112 k-points, 576-point k-mesh for the density of states, spin-polarised): 5.8 to 6.6 min each on 16 vCPUs (AMD EPYC).", "Of these, the runs added for the analysis of the shells (methods run: r²SCAN) used 93 vCPU-minutes.", "Of these, the runs added for the analysis of the Fermi level (methods run: r²SCAN) used 1.8 vCPU-hours.", "A calculation may also rest on runs that weren't added for it."]}}